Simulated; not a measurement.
{"material": "amorphous Sc₂O₃ on monolayer MoSe₂", "family": "amorphous insulators on monolayer channels", "design": {"channel": "MoSe2", "host": "Sc", "guest": null, "share": 0.5, "nitrogen": 0}, "what": "one periodic stack of amorphous Sc₂O₃ and monolayer MoSe₂, with two interfaces", "formula": "Mo12Sc50H8O79Se24", "method": "A stack is periodic, with one perfect trigonal prismatic sheet of 12 formula units between the two faces of a film of the insulator. The film was melted and quenched alone by the learned potential PET-MAD, with every mass set to 25 u, and four hydrogens on each face, which extra anions balance (two H₂O in an oxide). Restraints kept it within 21 Å, the anions apart, and each hydrogen on an anion near its face. That potential, with D3's dispersion, laid the sheet on the film and set the stack's height. Then r²SCAN+rVV10 relaxed its atoms for up to about eight steps at Γ, and r²SCAN at one other k-point lined up the sheet and the film's middle by the potentials at their atoms. The insulator's edges are medians over 6 cells of the glass alone, which PET-MAD quenched and r²SCAN relaxed. They are from PBE0 with 1/ε∞ of exact exchange, in one snapshot of PET-MAD's zero-point and 300 K vibrations. The sheet is cut from the 2H crystal, as r²SCAN+rVV10 relaxes that. Its edges are the free sheet's in HSE06, each moved as spin–orbit coupling moves r²SCAN's. The code is our DFT code, but for the crystal, the spin–orbit shifts and the glass's ε∞, which are VASP's.", "check_against_measurements": {"summary": "This method failed its check, against 20 barriers for holes by photoemission on MoS₂ and WS₂ of one or more layers. A change of insulator was 1.31 eV off (root mean square), where 0.5 was allowed and predicting no change gives 1.28. The values were 1.0 eV off, and the worst, one each of TiO₂ and ZnO, 2.5 eV. Three changes of channel on silica were 0.95 eV off, against 0.57. Six conduction edges by internal photoemission were from 0.4 eV too low to 1.4 eV too high. These figures are from before hydrogen was tethered to the anions in the melt. The channel's gap, which the barrier for electrons subtracts, is unchecked, as are the density, the permittivity and the bonds.", "properties": {}}, "caveats": ["The barriers rest on the dipoles of the film's faces, which the potential and the assumed amount of hydrogen set, and the standard errors leave that out. The potential feels no long-range field, and nothing keeps a film unpolarised. So a stack's barriers are for the film's middle, between faces whose own can differ by 2 eV. An insulator that is grown on a sheet may meet it quite differently, and its screening of the sheet's gap isn't included.", "A stack has a gap if r²SCAN gives it over 0.3 eV at its one k-point. The others are averaged in, and the mean is unsound if they are the majority.", "By our own rule, a cell is partly crystallised if its cations' strongest Bragg peak is over half a perfect crystal's. Glassy ones have 0.15 to 0.4 of it, and some lie between.", "The hybrid's gaps of these glasses can miss those of real films by about 2 eV either way. Silica's is 9.9 eV against a measured 8.9 (Afanas'ev and Stesmans, 2000).", "The quick quench leaves defects in some films, such as molecules of water, or silicon with under four anions."], "this_stack": {"electron_barrier_ev": 1.709, "hole_barrier_ev": 2.269, "r2scan_gap_at_one_k_point_ev": 1.964}, "mean_of_all_stacks": {"electron_barrier_ev": 2.256, "hole_barrier_ev": 1.722, "percent_with_a_gap": 100.0}, "partly_crystallised": false, "strongest_bragg_peak_of_the_cations": 0.368, "closest_pair_across_without_hydrogen": {"atoms": "Se–O", "angstrom": 2.99}, "hydrogens_on_no_anion": 0, "quench_ps": 15.0, "structure_from_learned_potential": {"lattice_angstrom": [[11.46, 0.0, 0.0], [-5.73, 9.924, 0.0], [0.0, 0.0, 24.144]], "sites_fractional": [["Mo", 0.2118, 0.7026, 0.0686], ["Se", 0.8793, 0.3701, 0.9998], ["Se", 0.8774, 0.3674, 0.1366], ["Mo", 0.3803, 0.0357, 0.0682], ["Se", 0.0451, 0.702, 0.0001], ["Se", 0.0459, 0.703, 0.1374], ["Mo", 0.2128, 0.2032, 0.0681], ["Se", 0.8784, 0.8693, 0.0009], ["Se", 0.8785, 0.8694, 0.1379], ["Mo", 0.3786, 0.5367, 0.068], ["Se", 0.0452, 0.2022, 0.9997], ["Se", 0.0472, 0.2026, 0.1363], ["Mo", 0.5453, 0.8701, 0.0678], ["Se", 0.2112, 0.5358, 0.9998], ["Se", 0.2115, 0.5354, 0.1364], ["Mo", 0.5466, 0.3693, 0.0684], ["Se", 0.2113, 0.0343, 0.0001], ["Se", 0.213, 0.0358, 0.136], ["Mo", 0.7124, 0.7026, 0.0691], ["Se", 0.3795, 0.3698, 0.9997], ["Se", 0.3802, 0.3706, 0.1353], ["Mo", 0.8788, 0.0362, 0.0688], ["Se", 0.5463, 0.7026, 0.9997], ["Se", 0.5448, 0.7047, 0.1366], ["Mo", 0.712, 0.2023, 0.0678], ["Se", 0.3778, 0.8685, 0.9993], ["Se", 0.3797, 0.8698, 0.1367], ["Mo", 0.8793, 0.536, 0.0688], ["Se", 0.5456, 0.2028, 0.9993], ["Se", 0.5461, 0.2025, 0.1366], ["Mo", 0.0445, 0.8675, 0.069], ["Se", 0.7131, 0.5367, 0.0001], ["Se", 0.7119, 0.5357, 0.1376], ["Mo", 0.0449, 0.3687, 0.0684], ["Se", 0.713, 0.0361, 0.9993], ["Se", 0.7112, 0.0358, 0.1363], ["Sc", 0.9215, 0.3365, 0.6486], ["Sc", 0.1735, 0.2359, 0.5103], ["O", 0.8002, 0.2813, 0.5707], ["Sc", 0.4158, 0.1356, 0.4899], ["Sc", 0.4593, 0.1704, 0.711], ["O", 0.3953, 0.0086, 0.5596], ["Sc", 0.0872, 0.7274, 0.3091], ["Sc", 0.316, 0.8647, 0.6937], ["O", 0.3891, 0.4532, 0.6376], ["Sc", 0.6249, 0.9995, 0.4544], ["O", 0.4461, 0.827, 0.4733], ["Sc", 0.7208, 0.6565, 0.5151], ["Sc", 0.5668, 0.6458, 0.6212], ["Sc", 0.7295, 0.32, 0.4822], ["O", 0.3856, 0.5072, 0.7483], ["Sc", 0.9515, 0.9154, 0.3121], ["O", 0.0741, 0.3019, 0.449], ["O", 0.9149, 0.2839, 0.7345], ["O", 0.9669, 0.1333, 0.539], ["O", 0.2677, 0.9639, 0.4501], ["O", 0.2512, 0.3723, 0.2481], ["O", 0.239, 0.5761, 0.4311], ["O", 0.3942, 0.2263, 0.2322], ["Sc", 0.8571, 0.5933, 0.4195], ["Sc", 0.4079, 0.8998, 0.3087], ["O", 0.9408, 0.5413, 0.7988], ["O", 0.5781, 0.9358, 0.2625], ["O", 0.2884, 0.9946, 0.7387], ["O", 0.4473, 0.8624, 0.7506], ["O", 0.2612, 0.7571, 0.3593], ["O", 0.9468, 0.4577, 0.4824], ["Sc", 0.1074, 0.9636, 0.7173], ["O", 0.6524, 0.4235, 0.2911], ["O", 0.9525, 0.8189, 0.7573], ["O", 0.3936, 0.0682, 0.3278], ["Sc", 0.0325, 0.6148, 0.5393], ["O", 0.74, 0.3734, 0.3956], ["O", 0.0687, 0.0419, 0.2552], ["Sc", 0.3615, 0.5656, 0.4927], ["Sc", 0.9419, 0.133, 0.7101], ["O", 0.8979, 0.1716, 0.2501], ["O", 0.1334, 0.3952, 0.346], ["O", 0.6999, 0.6021, 0.3746], ["O", 0.7962, 0.1118, 0.65], ["Sc", 0.7766, 0.8178, 0.7273], ["Sc", 0.2408, 0.0198, 0.5933], ["O", 0.7431, 0.8233, 0.3099], ["Sc", 0.5661, 0.5096, 0.7506], ["Sc", 0.0793, 0.2171, 0.284], ["Sc", 0.5798, 0.1874, 0.369], ["O", 0.6914, 0.6041, 0.6812], ["O", 0.4879, 0.0136, 0.6603], ["O", 0.7846, 0.9898, 0.751], ["O", 0.6301, 0.9924, 0.5515], ["O", 0.9004, 0.7223, 0.8864], ["O", 0.3035, 0.1887, 0.5429], ["Sc", 0.0541, 0.891, 0.4623], ["O", 0.9198, 0.7331, 0.2838], ["O", 0.1108, 0.3274, 0.6628], ["O", 0.1218, 0.1508, 0.7485], ["O", 0.9424, 0.9594, 0.667], ["O", 0.3448, 0.3885, 0.4652], ["O", 0.0816, 0.8957, 0.364], ["O", 0.0434, 0.4777, 0.5924], ["O", 0.9966, 0.5394, 0.2626], ["O", 0.5956, 0.7786, 0.6839], ["O", 0.3437, 0.6774, 0.2674], ["O", 0.2997, 0.1693, 0.6524], ["Sc", 0.4323, 0.3807, 0.2775], ["Sc", 0.9262, 0.1038, 0.4321], ["O", 0.9334, 0.0899, 0.3476], ["O", 0.5777, 0.296, 0.6438], ["O", 0.2892, 0.6759, 0.6698], ["Sc", 0.7392, 0.4931, 0.6312], ["O", 0.503, 0.7334, 0.3516], ["Sc", 0.2606, 0.0712, 0.3823], ["Sc", 0.5564, 0.7533, 0.2703], ["Sc", 0.721, 0.6196, 0.2905], ["O", 0.628, 0.1803, 0.7483], ["Sc", 0.2309, 0.5046, 0.6158], ["O", 0.884, 0.639, 0.5785], ["Sc", 0.8544, 0.6647, 0.8118], ["O", 0.4055, 0.4618, 0.3592], ["O", 0.0497, 0.7122, 0.4621], ["O", 0.6883, 0.4491, 0.7971], ["O", 0.1202, 0.103, 0.4407], ["Sc", 0.3111, 0.5952, 0.3481], ["Sc", 0.6287, 0.0145, 0.721], ["Sc", 0.4222, 0.6883, 0.7259], ["O", 0.2359, 0.1996, 0.3296], ["Sc", 0.9449, 0.8272, 0.6081], ["Sc", 0.666, 0.7573, 0.3964], ["Sc", 0.8179, 0.417, 0.3119], ["Sc", 0.258, 0.0597, 0.2596], ["Sc", 0.2548, 0.7742, 0.4459], ["O", 0.6043, 0.5183, 0.5764], ["Sc", 0.4502, 0.3272, 0.5947], ["O", 0.9772, 0.5579, 0.365], ["Sc", 0.6011, 0.1474, 0.5927], ["O", 0.229, 0.7198, 0.5337], ["O", 0.0678, 0.9272, 0.547], ["Sc", 0.8048, 0.3621, 0.7566], ["Sc", 0.2836, 0.3261, 0.7016], ["Sc", 0.7395, 0.0593, 0.3092], ["O", 0.1998, 0.4127, 0.5413], ["O", 0.6898, 0.6848, 0.7885], ["O", 0.4337, 0.3111, 0.7441], ["O", 0.549, 0.5783, 0.2521], ["O", 0.5854, 0.0096, 0.3691], ["O", 0.7575, 0.8047, 0.5787], ["O", 0.7284, 0.2235, 0.3091], ["O", 0.2395, 0.8702, 0.2621], ["O", 0.8541, 0.7671, 0.4538], ["Sc", 0.4239, 0.8372, 0.5545], ["Sc", 0.7989, 0.006, 0.5823], ["Sc", 0.0431, 0.4447, 0.4093], ["O", 0.8439, 0.4428, 0.6816], ["O", 0.434, 0.2423, 0.414], ["O", 0.5733, 0.1421, 0.4529], ["Sc", 0.2308, 0.3164, 0.393], ["O", 0.5688, 0.2697, 0.5389], ["O", 0.1321, 0.8674, 0.6493], ["Sc", 0.9717, 0.3166, 0.5257], ["O", 0.7503, 0.9315, 0.4362], ["O", 0.7086, 0.4952, 0.4762], ["O", 0.8173, 0.1895, 0.4616], ["O", 0.4296, 0.661, 0.57], ["O", 0.5623, 0.6304, 0.4642], ["Sc", 0.5304, 0.4504, 0.4216], ["H", 0.9918, 0.5477, 0.2231], ["H", 0.8784, 0.218, 0.2216], ["H", 0.2578, 0.4489, 0.229], ["H", 0.2834, 0.6616, 0.2369], ["H", 0.1379, 0.1611, 0.7878], ["H", 0.0361, 0.5739, 0.7974], ["H", 0.8883, 0.788, 0.9062], ["H", 0.6265, 0.3838, 0.8232]]}, "structure_after_r2scan": {"lattice_angstrom": [[11.46, 0.0, 0.0], [-5.73, 9.924, 0.0], [0.0, 0.0, 24.144]], "sites_fractional": [["Mo", 0.2272, 0.7194, 0.0665], ["Se", 0.8945, 0.3859, 0.9973], ["Se", 0.8929, 0.3834, 0.1345], ["Mo", 0.3951, 0.0521, 0.0665], ["Se", 0.0606, 0.7185, 0.9973], ["Se", 0.0607, 0.7185, 0.1357], ["Mo", 0.2285, 0.2192, 0.0667], ["Se", 0.8933, 0.8851, 0.9985], ["Se", 0.8933, 0.8854, 0.1359], ["Mo", 0.3945, 0.5523, 0.0664], ["Se", 0.0616, 0.2185, 0.9975], ["Se", 0.0614, 0.2182, 0.1349], ["Mo", 0.5606, 0.886, 0.0658], ["Se", 0.2276, 0.5523, 0.9977], ["Se", 0.2267, 0.5517, 0.1348], ["Mo", 0.5614, 0.3851, 0.0668], ["Se", 0.2271, 0.0513, 0.998], ["Se", 0.2271, 0.0503, 0.1346], ["Mo", 0.727, 0.7183, 0.067], ["Se", 0.3949, 0.3856, 0.9977], ["Se", 0.3957, 0.3862, 0.1349], ["Mo", 0.894, 0.0522, 0.0665], ["Se", 0.5611, 0.7184, 0.9976], ["Se", 0.5604, 0.7209, 0.1353], ["Mo", 0.7267, 0.2179, 0.0655], ["Se", 0.3935, 0.8854, 0.9972], ["Se", 0.395, 0.8856, 0.1353], ["Mo", 0.8945, 0.5525, 0.0664], ["Se", 0.5603, 0.2188, 0.9972], ["Se", 0.5619, 0.2184, 0.1356], ["Mo", 0.0595, 0.8836, 0.0666], ["Se", 0.7275, 0.5521, 0.9979], ["Se", 0.728, 0.5518, 0.136], ["Mo", 0.0608, 0.3846, 0.0661], ["Se", 0.7278, 0.0519, 0.9968], ["Se", 0.7263, 0.0516, 0.1346], ["Sc", 0.9157, 0.3305, 0.6495], ["Sc", 0.1679, 0.2302, 0.5105], ["O", 0.7955, 0.275, 0.5713], ["Sc", 0.4115, 0.1306, 0.49], ["Sc", 0.4549, 0.165, 0.7119], ["O", 0.3909, 0.0036, 0.5599], ["Sc", 0.0831, 0.7244, 0.3095], ["Sc", 0.3108, 0.8589, 0.6945], ["O", 0.3846, 0.448, 0.6381], ["Sc", 0.6216, 0.9956, 0.454], ["O", 0.4417, 0.8239, 0.4731], ["Sc", 0.7153, 0.6523, 0.5155], ["Sc", 0.562, 0.6412, 0.6217], ["Sc", 0.7254, 0.3153, 0.4826], ["O", 0.3819, 0.5022, 0.7487], ["Sc", 0.948, 0.9127, 0.3121], ["O", 0.0698, 0.2975, 0.4491], ["O", 0.9098, 0.2778, 0.7354], ["O", 0.9618, 0.1286, 0.5395], ["O", 0.2633, 0.9591, 0.4503], ["O", 0.25, 0.3711, 0.2471], ["O", 0.2349, 0.5714, 0.4313], ["O", 0.3928, 0.2239, 0.2324], ["Sc", 0.8533, 0.5894, 0.4206], ["Sc", 0.4056, 0.8958, 0.309], ["O", 0.9365, 0.5351, 0.8015], ["O", 0.5748, 0.9333, 0.262], ["O", 0.2834, 0.9891, 0.7391], ["O", 0.4427, 0.8583, 0.7512], ["O", 0.2577, 0.7529, 0.3596], ["O", 0.9433, 0.4531, 0.4826], ["Sc", 0.1018, 0.9579, 0.7181], ["O", 0.6455, 0.4195, 0.2932], ["O", 0.9468, 0.8108, 0.7573], ["O", 0.3912, 0.0641, 0.3281], ["Sc", 0.0284, 0.6102, 0.5399], ["O", 0.7366, 0.3697, 0.3962], ["O", 0.0675, 0.0394, 0.2554], ["Sc", 0.3565, 0.5604, 0.4931], ["Sc", 0.9371, 0.1273, 0.7112], ["O", 0.8974, 0.1707, 0.2494], ["O", 0.1308, 0.3908, 0.3459], ["O", 0.6973, 0.5996, 0.3753], ["O", 0.7905, 0.1062, 0.651], ["Sc", 0.7713, 0.8115, 0.728], ["Sc", 0.237, 0.016, 0.5938], ["O", 0.7379, 0.8197, 0.3096], ["Sc", 0.5607, 0.5037, 0.752], ["Sc", 0.0788, 0.2156, 0.2834], ["Sc", 0.5775, 0.1836, 0.3687], ["O", 0.6849, 0.598, 0.6822], ["O", 0.4825, 0.008, 0.6608], ["O", 0.7795, 0.984, 0.7517], ["O", 0.6255, 0.9876, 0.5522], ["O", 0.8971, 0.7253, 0.8868], ["O", 0.2992, 0.184, 0.5429], ["Sc", 0.0506, 0.8875, 0.4631], ["O", 0.9152, 0.7295, 0.2844], ["O", 0.1058, 0.3218, 0.6632], ["O", 0.1168, 0.1449, 0.749], ["O", 0.9367, 0.9533, 0.6677], ["O", 0.3398, 0.3832, 0.4654], ["O", 0.0786, 0.8914, 0.3634], ["O", 0.0381, 0.4717, 0.593], ["O", 0.9915, 0.5358, 0.263], ["O", 0.5901, 0.7732, 0.6848], ["O", 0.3392, 0.6717, 0.2673], ["O", 0.2957, 0.1648, 0.6529], ["Sc", 0.4298, 0.3778, 0.2779], ["Sc", 0.9218, 0.0991, 0.4318], ["O", 0.931, 0.0856, 0.3469], ["O", 0.5723, 0.29, 0.6442], ["O", 0.2864, 0.6704, 0.6705], ["Sc", 0.7344, 0.488, 0.6322], ["O", 0.4984, 0.7305, 0.351], ["Sc", 0.2573, 0.0665, 0.3821], ["Sc", 0.5523, 0.7499, 0.2694], ["Sc", 0.7167, 0.6171, 0.2909], ["O", 0.6241, 0.1753, 0.7486], ["Sc", 0.2256, 0.4984, 0.6166], ["O", 0.8796, 0.634, 0.5796], ["Sc", 0.849, 0.6592, 0.8131], ["O", 0.4029, 0.4586, 0.3597], ["O", 0.0462, 0.7079, 0.4629], ["O", 0.6834, 0.4437, 0.7979], ["O", 0.1151, 0.0981, 0.4406], ["Sc", 0.3069, 0.5913, 0.3484], ["Sc", 0.6241, 0.0091, 0.7215], ["Sc", 0.4178, 0.6836, 0.7272], ["O", 0.2346, 0.1963, 0.3294], ["Sc", 0.941, 0.8224, 0.6085], ["Sc", 0.6592, 0.7523, 0.396], ["Sc", 0.8134, 0.4147, 0.3124], ["Sc", 0.2561, 0.0563, 0.2591], ["Sc", 0.2498, 0.7693, 0.446], ["O", 0.5999, 0.513, 0.577], ["Sc", 0.4458, 0.3223, 0.5951], ["O", 0.9739, 0.5545, 0.3658], ["Sc", 0.5962, 0.1424, 0.5934], ["O", 0.2251, 0.7131, 0.534], ["O", 0.0637, 0.9236, 0.5474], ["Sc", 0.8015, 0.3565, 0.7585], ["Sc", 0.2791, 0.321, 0.7025], ["Sc", 0.7379, 0.0562, 0.3079], ["O", 0.1946, 0.4076, 0.5415], ["O", 0.6854, 0.6795, 0.7894], ["O", 0.4283, 0.3053, 0.7445], ["O", 0.5457, 0.5757, 0.2521], ["O", 0.5857, 0.0073, 0.3688], ["O", 0.7519, 0.7991, 0.5796], ["O", 0.7275, 0.2219, 0.3094], ["O", 0.2369, 0.8653, 0.2624], ["O", 0.8509, 0.7625, 0.4552], ["Sc", 0.4203, 0.8328, 0.5543], ["Sc", 0.7939, 0.001, 0.5833], ["Sc", 0.0391, 0.44, 0.4094], ["O", 0.8364, 0.4349, 0.683], ["O", 0.429, 0.2376, 0.4145], ["O", 0.569, 0.1376, 0.4528], ["Sc", 0.2276, 0.3118, 0.3931], ["O", 0.5644, 0.2646, 0.5393], ["O", 0.1275, 0.863, 0.6495], ["Sc", 0.9682, 0.3123, 0.5263], ["O", 0.7469, 0.9265, 0.4359], ["O", 0.7045, 0.4907, 0.4769], ["O", 0.8132, 0.1847, 0.4619], ["O", 0.425, 0.6559, 0.5704], ["O", 0.557, 0.6254, 0.4643], ["Sc", 0.5264, 0.4457, 0.4218], ["H", 0.9871, 0.5428, 0.2234], ["H", 0.8796, 0.2256, 0.2246], ["H", 0.2591, 0.4561, 0.236], ["H", 0.2783, 0.6665, 0.2386], ["H", 0.1332, 0.156, 0.7883], ["H", 0.0314, 0.5676, 0.8045], ["H", 0.8888, 0.7969, 0.9035], ["H", 0.6252, 0.3785, 0.8249]]}, "definitions": "The barrier for holes is the channel's valence edge less the insulator's, and that for electrons is the insulator's conduction edge less the channel's. By our own rule, the glass's valence edge passes over one filled level for every 20 anions, which in oxides usually puts it 0.2 to 0.7 eV under the highest, and with nitrogen can put it further. Its conduction edge passes over up to as many empty levels that are spread over fewer than ten atoms.", "run_times": ["r²SCAN and HSE06 on the channel in our DFT code, 2 runs (3 to 12 atoms): 10 to 58 s each on 16 vCPUs (AMD EPYC).", "melt, quench and vibrations of the glass with PET-MAD, 6 runs (105 atoms): 959 to 2,937 s each on 4 vCPUs (AMD EPYC, Intel Xeon).", "r²SCAN relaxation of the glass in our DFT code, 6 runs (105 atoms): 75 to 466 s each on 16 vCPUs (AMD EPYC, Intel Xeon).", "levels of the glass in our DFT code, once with HSE06 and twice with dielectric-dependent PBE0, 6 runs (105 atoms): 253 to 497 s each on 16 vCPUs (AMD EPYC).", "melt and quench of the film with PET-MAD, 16 runs (137 atoms): 1,564 to 3,142 s each on 4 vCPUs (AMD EPYC).", "relaxation of the sheet on the film with PET-MAD and D3, 16 runs (173 atoms): 269 to 439 s each on 4 vCPUs (AMD EPYC, Intel Xeon).", "r²SCAN+rVV10 relaxation of the stack in our DFT code, 16 runs (173 atoms): 77 to 180 s each on 16 vCPUs (AMD EPYC, Intel Xeon)."]}